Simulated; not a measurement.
{"formula": "Ni2NbAl", "space_group": "Fm-3m", "property": "relaxed structure and ground state", "method": {"name": "PBE+D3", "program": "dft", "in_general": "The crystal is relaxed with density functional theory in a plane-wave PAW code, using PBE+D3, with spin. That is PBE, a GGA functional, with the D3(BJ) correction for dispersion forces. DFT starts from a learned potential's guess (PET-MAD or PET-OMat) where that lies near the starting structure, and from the starting structure too where the guess goes far. A few collinear magnetic orders are tried wherever a moment survives, and the relaxation keeps the starting symmetry unless such an order lowers it. All this is at 0 K, for perfectly ordered crystals, without zero-point energy, spin–orbit coupling or a Hubbard U."}, "structure": {"cell": {"a": 5.926}, "sites": [["Ni", "8c", 0.25, 0.25, 0.25], ["Nb", "4a", 0, 0, 0], ["Al", "4b", 0.5, 0.5, 0.5]], "relaxed_in": "PBE+D3", "starting_structure": "a calculated one from the Materials Project", "before_relaxation": {"space_group": "Fm-3m", "cell": {"a": 5.961}, "sites": [["Ni", "8c", 0.25, 0.25, 0.25], ["Nb", "4a", 0, 0, 0], ["Al", "4b", 0.5, 0.5, 0.5]]}}, "values": {"volume_Å3_per_atom": 13.01, "density_g_per_cm3": 7.57, "formation_energy_eV_per_atom": -0.455, "band_gap_eV": 0.0, "magnetic_order": "none"}, "notes_on_the_results": {"notes": ["Relaxed Ni₂NbAl: space group Fm-3m, 4 atoms in the primitive cell, 13.01 Å³ per atom, 7.57 g/cm³", "Neighbours: Ni has 4 Al at 2.57 Å, 4 Nb at 2.57 Å and 6 Ni at 2.96 Å. Nb has 8 Ni at 2.57 Å and 6 Al at 2.96 Å. Al has 8 Ni at 2.57 Å and 6 Nb at 2.96 Å.", "Formation energy: −0.455 eV per atom, from ferromagnetic fcc Ni (space group Fm-3m), bcc Nb (space group Im-3m) and fcc Al (space group Fm-3m).", "Magnetism: no moments. No lower state came from starting with parallel or opposed spins.", "Band gap (PBE+D3): none, so it is a metal. The density of states at the Fermi level, averaged over about 0.1 eV, is 0.57 per eV per atom."]}, "run_times": {"this_calculation": ["PBE+D3 single point, 16 runs: from 3 s (4 atoms, 9×9×9 k-mesh, light settings) to 9 s (8 atoms, 432 k-points, spin-polarised, light settings) on 4 vCPUs (AMD EPYC), summing to 93 s.", "PBE+D3 relaxation, 2 runs (4 atoms): 5 s (9×9×9 k-mesh, 5 steps) and 8 s (16×16×16 k-mesh, 4 steps) on 4 vCPUs (AMD EPYC).", "PBE+D3 single point with band energies (4 atoms, 1,024 k-points, bands at 145 k-points): 5 s on 4 vCPUs (AMD EPYC).", "s-dftd3, D3 dispersion energies at several volumes (4 atoms): 1 s on 4 vCPUs (AMD EPYC).", "Together these used 7.5 vCPU-minutes."]}}